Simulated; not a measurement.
{"formula": "La2RhIrB2N2", "space_group": "P-4m2", "property": "electric field gradients and quadrupole couplings", "method": {"name": "r²SCAN", "program": "dft", "known_error": "These runs use's own PAW data, which differ from the ground state's."}, "notes": ["The gradients are for atoms at rest. Vzz is the tensor's principal value of largest size. A coupling is the size of eQVzz/h, for the isotope's tabulated quadrupole moment Q (Stone, IAEA, INDC(NDS)-0833, 2021).", "Spin–orbit coupling is left out, which can move the gradients at and beside Ir. In our tests it moved some heavy elements' by next to nothing, and Bi's in Bi₂Se₃ by over half."], "caution": "Some of these results are doubtful; see the notes after them.", "values": {"sites": {"La": {"Vzz_1e21_V_per_m2": -10.0, "asymmetry": 0.09, "isotope": "139La", "quadrupole_coupling_size_MHz": 49.9, "highest_NQR_line_MHz": 10.7}, "Rh": {"Vzz_1e21_V_per_m2": 21.0, "asymmetry": 0.0}, "Ir": {"Vzz_1e21_V_per_m2": 55.5, "asymmetry": 0.0, "Vzz_axis": "along c", "isotope": "191Ir", "quadrupole_coupling_size_MHz": 1096, "highest_NQR_line_MHz": 548}, "B": {"Vzz_1e21_V_per_m2": -1.37, "asymmetry": 0.15, "isotope": "11B", "quadrupole_coupling_size_MHz": 1.34, "highest_NQR_line_MHz": 0.675}, "N": {"Vzz_1e21_V_per_m2": -0.89, "asymmetry": 0.34, "isotope": "14N", "quadrupole_coupling_size_MHz": 0.438, "highest_NQR_line_MHz": 0.365}}}, "structure": {"cell": {"a": 3.878, "c": 7.523}, "sites": [["La", "2g", 0, 0.5, 0.3273], ["Rh", "1a", 0, 0, 0], ["Ir", "1b", 0.5, 0.5, 0], ["B", "2g", 0, 0.5, 0.856], ["N", "2g", 0, 0.5, 0.6596]], "relaxed_in": "r²SCAN", "starting_structure": "a calculated one from the Open Quantum Materials Database"}, "ground_state": {"method": "r²SCAN", "program": "dft", "energy_above_hull_meV_per_atom": 0, "magnetic_order": "none"}, "notes_on_the_results": {"notes": ["By Löwdin's projections in the DFT code, Ir's d orbitals hold 7.92 electrons, and dxy + dx²−y² − (dxz + dyz)/2 − dz² is −0.22, with z along the axis of Vzz. These counts move charge from anions to cations, so they compare only between sites with like neighbours, and to about 0.03 electron. A positive imbalance makes Vzz more positive, but uneven p orbitals, which aren't counted, often outweigh it.", "The gradient at Ir is less sure than the known error says.", "At La, Rh, B and N, a coarser mesh of k-points may change the gradient by up to a quarter, or by 0.04 × 10²¹ V/m² where it is small."]}, "run_times": {"this_property": ["r²SCAN single point with electric field gradients (8 atoms, 3,388 k-points): 86 s on 4 vCPUs (Intel Xeon).", "r²SCAN single point with electric field gradients on a coarser k-mesh as a check (8 atoms, 1,536 k-points): 46 s on 4 vCPUs (Intel Xeon).", "r²SCAN single point (8 atoms, 810 k-points): 25 s on 4 vCPUs (AMD EPYC).", "Together these used 10 vCPU-minutes."]}}